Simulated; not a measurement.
{"material": "amorphous Be₀.₇Mg₀.₃O₀.₇₃N₀.₁₈ on InAs", "family": "amorphous insulators on silicon, germanium and other cubic channels", "design": {"channel": "InAs", "host": "Be", "guest": "Mg", "share": 0.3, "nitrogen": 0.2}, "what": "one periodic stack of amorphous Be₀.₇Mg₀.₃O₀.₇₃N₀.₁₈ and InAs(001), with two interfaces", "formula": "Be84In48Mg36As40N24O96", "method": "A stack is periodic, with two abrupt interfaces on InAs(001), and has no native oxide, interlayer, hydrogen or fixed charge. Both of the channel's faces end in In. The insulator has just enough extra anions to take the electrons of the faces' cut bonds. The insulator was melted and quenched between the faces by the learned potential PET-MAD, with every mass set to 25 u, under restraints that keep the channel whole, its back bonds free of anions, the anions apart and the film unpolarised. Then r²SCAN relaxed it for up to about eight steps at one k-point, with the channel's inner planes held, and lined up the two sides by the potentials at their atoms. The insulator's edges are medians over 6 cells of the glass alone, which PET-MAD quenched and r²SCAN relaxed. They are from PBE0 with 1/ε∞ of exact exchange, in one snapshot of PET-MAD's zero-point and 300 K vibrations. The channel's edges are HSE06's at r²SCAN's lattice, with the valence edge raised as spin–orbit coupling raises r²SCAN's. The code is our DFT code, but for the channel's lattice and spin–orbit shift and the glass's ε∞, which are VASP's.", "check_against_measurements": {"summary": "This method failed its check, against internal photoemission from one group on 12 channels and photoemission from seven groups on silicon. Between channels, a change in the insulator's conduction edge over the channel's valence edge was 0.68 eV off (root mean square), where 0.5 was allowed and predicting no change gives 0.70. A change of insulator was 0.69 eV off for electrons, against 0.64, and 0.87 for holes, against 0.92. Without silica, both were about twice as far off as predicting no change. Against internal photoemission, the conduction edges of insulators other than silica lay 0.5 eV too low on silicon, on average, and 0.5 eV too high on germanium. Barriers for holes were 0.7 eV too high on average, and Al₂O₃'s and HfO₂'s on silicon 0.9 to 2.3 eV too high. Nine of the alloy channels weren't compared, SiGe among them. The channel's gap, which the barrier for electrons subtracts, is unchecked, as are the density, the permittivity and the bonds.", "properties": {}}, "caveats": ["The potential feels no long-range field, and it sets where the ions near the interface end up, and so the interface's dipole. Melting eight pairs again in r²SCAN moved their mean barriers by up to 0.7 eV, and the standard errors leave that out.", "A stack has a gap if r²SCAN gives it over 0.3 eV at its one k-point. The others are averaged in, and the mean is unsound if they are the majority.", "By our own rule, a cell is partly crystallised if its cations' strongest Bragg peak is over half a perfect crystal's. Glassy ones have 0.15 to 0.4 of it, and some lie between.", "The hybrid's gaps of these glasses can miss those of real films by about 2 eV either way. Silica's is 9.9 eV against a measured 8.9 (Afanas'ev and Stesmans, 2000)."], "this_stack": {"electron_barrier_ev": 3.55, "hole_barrier_ev": 2.043, "r2scan_gap_at_one_k_point_ev": 1.244}, "mean_of_all_stacks": {"electron_barrier_ev": 3.665, "hole_barrier_ev": 1.927, "percent_with_a_gap": 80.0}, "partly_crystallised": false, "strongest_bragg_peak_of_the_cations": 0.081, "mean_atom_of_the_channel_faces": {"bonds_to_insulator_anions": 2.0, "bonds_to_insulator_cations": 0.438, "bonds_along_the_face": 0.0, "share_with_under_four_bonds": 0.062}, "largest_force_left_ev_angstrom": 0.032, "quench_ps": 14.7, "structure_from_learned_potential": {"lattice_angstrom": [[12.219, 0.0, 0.0], [0.0, 12.219, 0.0], [0.0, 0.0, 33.467]], "sites_fractional": [["In", 0.031, 0.035, 0.4551], ["In", 0.2083, 0.273, 0.4636], ["In", 0.0392, 0.5085, 0.4629], ["In", 0.2259, 0.7355, 0.4573], ["In", 0.5238, 0.0403, 0.4443], ["In", 0.7334, 0.2247, 0.4703], ["In", 0.5157, 0.5166, 0.4545], ["In", 0.7442, 0.7362, 0.4576], ["As", 0.1185, 0.3831, 0.4067], ["As", 0.3626, 0.1472, 0.4115], ["As", 0.1226, 0.8776, 0.4111], ["As", 0.376, 0.6334, 0.4128], ["As", 0.635, 0.3724, 0.4156], ["As", 0.8705, 0.1315, 0.4136], ["As", 0.6299, 0.8751, 0.4111], ["As", 0.8838, 0.6173, 0.4171], ["In", 0.9925, 0.2473, 0.3646], ["In", 0.2548, 0.0047, 0.3659], ["In", 0.9969, 0.7496, 0.3663], ["In", 0.2557, 0.5043, 0.3646], ["In", 0.5029, 0.2563, 0.3662], ["In", 0.757, 0.0042, 0.3653], ["In", 0.5023, 0.7543, 0.3646], ["In", 0.7531, 0.498, 0.3673], ["As", 0.125, 0.125, 0.3195], ["As", 0.375, 0.375, 0.3195], ["As", 0.125, 0.625, 0.3195], ["As", 0.375, 0.875, 0.3195], ["As", 0.625, 0.125, 0.3195], ["As", 0.875, 0.375, 0.3195], ["As", 0.625, 0.625, 0.3195], ["As", 0.875, 0.875, 0.3195], ["In", 0.0, 0.0, 0.2738], ["In", 0.25, 0.25, 0.2738], ["In", 0.0, 0.5, 0.2738], ["In", 0.25, 0.75, 0.2738], ["In", 0.5, 0.0, 0.2738], ["In", 0.75, 0.25, 0.2738], ["In", 0.5, 0.5, 0.2738], ["In", 0.75, 0.75, 0.2738], ["As", 0.125, 0.375, 0.2282], ["As", 0.375, 0.125, 0.2282], ["As", 0.125, 0.875, 0.2282], ["As", 0.375, 0.625, 0.2282], ["As", 0.625, 0.375, 0.2282], ["As", 0.875, 0.125, 0.2282], ["As", 0.625, 0.875, 0.2282], ["As", 0.875, 0.625, 0.2282], ["In", 0.0, 0.25, 0.1825], ["In", 0.25, 0.0, 0.1825], ["In", 0.0, 0.75, 0.1825], ["In", 0.25, 0.5, 0.1825], ["In", 0.5, 0.25, 0.1825], ["In", 0.75, 0.0, 0.1825], ["In", 0.5, 0.75, 0.1825], ["In", 0.75, 0.5, 0.1825], ["As", 0.125, 0.125, 0.1369], ["As", 0.375, 0.375, 0.1369], ["As", 0.125, 0.625, 0.1369], ["As", 0.375, 0.875, 0.1369], ["As", 0.625, 0.125, 0.1369], ["As", 0.875, 0.375, 0.1369], ["As", 0.625, 0.625, 0.1369], ["As", 0.875, 0.875, 0.1369], ["In", 0.0064, 0.9882, 0.0902], ["In", 0.2522, 0.2496, 0.0954], ["In", 0.0014, 0.5004, 0.0919], ["In", 0.2525, 0.7489, 0.0886], ["In", 0.5052, 0.9949, 0.0911], ["In", 0.7471, 0.2558, 0.092], ["In", 0.501, 0.5022, 0.0893], ["In", 0.7528, 0.7508, 0.0933], ["As", 0.1371, 0.3776, 0.0491], ["As", 0.3883, 0.1416, 0.0511], ["As", 0.1441, 0.8837, 0.0391], ["As", 0.3851, 0.6265, 0.0383], ["As", 0.6416, 0.3921, 0.0419], ["As", 0.8627, 0.1154, 0.0491], ["As", 0.6466, 0.8814, 0.045], ["As", 0.8896, 0.6422, 0.0484], ["In", 0.0297, 0.2111, 0.0204], ["In", 0.2566, 0.0553, 0.9996], ["In", 0.0293, 0.7385, 0.9976], ["In", 0.2586, 0.4915, 0.9925], ["In", 0.5149, 0.2595, 0.0023], ["In", 0.7257, 0.0411, 0.9929], ["In", 0.5348, 0.7564, 0.9977], ["In", 0.7726, 0.5276, 0.9995], ["Be", 0.5473, 0.0743, 0.7904], ["Be", 0.6953, 0.1492, 0.8668], ["Mg", 0.5314, 0.976, 0.6835], ["O", 0.517, 0.9067, 0.9624], ["Mg", 0.487, 0.3114, 0.8248], ["Be", 0.9264, 0.6789, 0.8203], ["O", 0.6275, 0.6343, 0.4893], ["O", 0.2258, 0.2084, 0.8137], ["Be", 0.146, 0.5513, 0.8118], ["N", 0.1463, 0.6155, 0.4939], ["Mg", 0.0329, 0.6934, 0.8937], ["Be", 0.6308, 0.0649, 0.531], ["O", 0.2093, 0.6801, 0.8926], ["O", 0.2245, 0.1517, 0.6803], ["Mg", 0.8575, 0.0926, 0.826], ["Mg", 0.8611, 0.5632, 0.5856], ["Be", 0.6847, 0.9285, 0.7398], ["O", 0.0682, 0.8151, 0.8589], ["O", 0.2225, 0.6674, 0.8099], ["O", 0.3954, 0.3946, 0.7804], ["O", 0.3571, 0.056, 0.5043], ["Be", 0.2658, 0.6244, 0.8516], ["O", 0.0972, 0.7934, 0.5443], ["O", 0.0455, 0.3072, 0.6504], ["N", 0.5394, 0.5954, 0.5743], ["O", 0.5731, 0.7469, 0.6399], ["N", 0.3828, 0.8766, 0.8959], ["N", 0.7369, 0.5134, 0.7672], ["O", 0.163, 0.4564, 0.779], ["Mg", 0.4262, 0.391, 0.657], ["N", 0.8311, 0.2714, 0.5182], ["Be", 0.4636, 0.1303, 0.5196], ["Mg", 0.4201, 0.2401, 0.909], ["Be", 0.4461, 0.5414, 0.5447], ["Be", 0.8555, 0.464, 0.7737], ["N", 0.1165, 0.1295, 0.9757], ["O", 0.2796, 0.0032, 0.6183], ["Be", 0.9004, 0.1236, 0.674], ["O", 0.1652, 0.2126, 0.8885], ["Be", 0.0192, 0.7771, 0.7592], ["Mg", 0.8943, 0.3578, 0.6813], ["Be", 0.3304, 0.8946, 0.6051], ["O", 0.8075, 0.8931, 0.7403], ["Be", 0.6304, 0.4104, 0.6827], ["O", 0.6252, 0.3412, 0.5583], ["Be", 0.8898, 0.389, 0.522], ["Be", 0.7824, 0.8032, 0.5509], ["O", 0.1516, 0.1702, 0.6061], ["Be", 0.9165, 0.8829, 0.9282], ["Mg", 0.1283, 0.07, 0.7235], ["Be", 0.9661, 0.0785, 0.617], ["Be", 0.3679, 0.3686, 0.5172], ["O", 0.8742, 0.2104, 0.7051], ["O", 0.8512, 0.6611, 0.8573], ["O", 0.8026, 0.4638, 0.5448], ["O", 0.3738, 0.9718, 0.6895], ["O", 0.0413, 0.7553, 0.6122], ["O", 0.6114, 0.4119, 0.8328], ["O", 0.6723, 0.7779, 0.5706], ["Be", 0.1292, 0.3872, 0.5372], ["Be", 0.0442, 0.4905, 0.9716], ["Be", 0.6397, 0.1409, 0.9302], ["Mg", 0.6523, 0.923, 0.8218], ["Be", 0.8362, 0.1974, 0.6068], ["O", 0.2804, 0.447, 0.6773], ["Be", 0.566, 0.8607, 0.6168], ["Be", 0.7264, 0.7019, 0.8439], ["O", 0.0344, 0.6112, 0.8258], ["Be", 0.1678, 0.0343, 0.5938], ["Be", 0.0467, 0.9669, 0.6604], ["O", 0.9723, 0.9967, 0.9335], ["Be", 0.2189, 0.9231, 0.7881], ["O", 0.4972, 0.0032, 0.831], ["N", 0.7673, 0.0895, 0.9324], ["Be", 0.3692, 0.9273, 0.5037], ["O", 0.7512, 0.6907, 0.689], ["Be", 0.8996, 0.1014, 0.9269], ["Be", 0.4776, 0.8403, 0.9262], ["N", 0.2427, 0.3986, 0.5109], ["O", 0.7031, 0.6317, 0.9572], ["O", 0.7982, 0.8281, 0.5061], ["O", 0.9735, 0.0442, 0.742], ["Be", 0.2669, 0.0068, 0.6652], ["Be", 0.7894, 0.4985, 0.7233], ["N", 0.5206, 0.0684, 0.5614], ["Mg", 0.7886, 0.7141, 0.9143], ["Be", 0.0524, 0.1671, 0.874], ["O", 0.0028, 0.5348, 0.9053], ["Be", 0.2262, 0.0727, 0.5135], ["O", 0.4532, 0.8649, 0.5929], ["O", 0.9586, 0.7654, 0.9407], ["Mg", 0.7299, 0.1837, 0.7311], ["Be", 0.1788, 0.8848, 0.5302], ["N", 0.6268, 0.9729, 0.6284], ["O", 0.4395, 0.2347, 0.6864], ["N", 0.4808, 0.4464, 0.5114], ["Mg", 0.2748, 0.4595, 0.7363], ["Mg", 0.4398, 0.1974, 0.5894], ["O", 0.2661, 0.8568, 0.4987], ["Be", 0.4822, 0.5608, 0.7167], ["Be", 0.4817, 0.6856, 0.665], ["O", 0.6419, 0.0167, 0.7714], ["N", 0.0276, 0.1043, 0.8346], ["N", 0.12, 0.8327, 0.7837], ["O", 0.3803, 0.359, 0.8662], ["Be", 0.8913, 0.9699, 0.7597], ["N", 0.5806, 0.1229, 0.9737], ["Be", 0.49, 0.1013, 0.8634], ["O", 0.8742, 0.943, 0.8049], ["Mg", 0.6799, 0.3579, 0.8805], ["O", 0.0471, 0.9766, 0.6083], ["O", 0.576, 0.1976, 0.6239], ["O", 0.333, 0.5135, 0.9299], ["Mg", 0.3644, 0.6744, 0.9113], ["Be", 0.3917, 0.9311, 0.8513], ["Mg", 0.7709, 0.9597, 0.597], ["Mg", 0.648, 0.6678, 0.7621], ["Mg", 0.1098, 0.2589, 0.9375], ["O", 0.4808, 0.8775, 0.5163], ["O", 0.8375, 0.4038, 0.8988], ["O", 0.2614, 0.7916, 0.5996], ["O", 0.9061, 0.3966, 0.8097], ["O", 0.5126, 0.4484, 0.7046], ["O", 0.7494, 0.4703, 0.6809], ["N", 0.1381, 0.6014, 0.6615], ["O", 0.7144, 0.588, 0.6154], ["O", 0.9554, 0.1871, 0.5872], ["Be", 0.7588, 0.3329, 0.5562], ["Be", 0.0673, 0.6734, 0.5262], ["O", 0.3776, 0.6293, 0.6489], ["Be", 0.6056, 0.5173, 0.6086], ["Mg", 0.4924, 0.3044, 0.7364], ["N", 0.5914, 0.1321, 0.4906], ["Be", 0.0988, 0.1732, 0.8025], ["O", 0.723, 0.0255, 0.8585], ["O", 0.4241, 0.2575, 0.5345], ["Be", 0.2515, 0.1821, 0.8589], ["Mg", 0.6477, 0.5103, 0.5317], ["Be", 0.8353, 0.2852, 0.813], ["O", 0.5807, 0.4113, 0.6328], ["O", 0.5412, 0.5688, 0.7945], ["O", 0.9201, 0.588, 0.6435], ["Be", 0.146, 0.7823, 0.5886], ["Mg", 0.9188, 0.5029, 0.8551], ["Be", 0.976, 0.763, 0.5677], ["O", 0.3674, 0.1346, 0.8661], ["N", 0.9232, 0.4619, 0.7304], ["Be", 0.1174, 0.1842, 0.6554], ["Be", 0.0516, 0.264, 0.6033], ["O", 0.1385, 0.3601, 0.5841], ["N", 0.7868, 0.2376, 0.8546], ["O", 0.3302, 0.5897, 0.5449], ["O", 0.6363, 0.2929, 0.7045], ["N", 0.8273, 0.0873, 0.6346], ["N", 0.5763, 0.1825, 0.8878], ["Be", 0.4898, 0.0298, 0.964], ["Be", 0.319, 0.975, 0.9228], ["O", 0.0603, 0.2222, 0.7612], ["O", 0.333, 0.2759, 0.6222], ["Be", 0.3296, 0.2086, 0.6664], ["Be", 0.2264, 0.7513, 0.7721], ["Be", 0.8163, 0.8274, 0.7876], ["Be", 0.8237, 0.9562, 0.5136], ["O", 0.6196, 0.868, 0.7094], ["Be", 0.9687, 0.8689, 0.6174], ["O", 0.5557, 0.4941, 0.9147], ["Mg", 0.8676, 0.7994, 0.6978], ["Mg", 0.0283, 0.3768, 0.7654], ["N", 0.7015, 0.7751, 0.8058], ["N", 0.5231, 0.6815, 0.711], ["Be", 0.5819, 0.0762, 0.6038], ["N", 0.2989, 0.7867, 0.735], ["Be", 0.9141, 0.4658, 0.9268], ["O", 0.1327, 0.4076, 0.9542], ["Be", 0.4498, 0.4493, 0.9342], ["O", 0.4315, 0.3385, 0.9561], ["Be", 0.777, 0.5907, 0.6588], ["O", 0.2815, 0.9382, 0.8285], ["Mg", 0.0248, 0.9392, 0.8244], ["Be", 0.5287, 0.334, 0.5306], ["Be", 0.4004, 0.7057, 0.7317], ["Mg", 0.3366, 0.0947, 0.7989], ["O", 0.9157, 0.7448, 0.7833], ["Be", 0.6316, 0.7521, 0.6891], ["O", 0.017, 0.7374, 0.7162], ["Mg", 0.5626, 0.7417, 0.529], ["O", 0.738, 0.0086, 0.5423], ["Be", 0.632, 0.6841, 0.6002], ["O", 0.3894, 0.5925, 0.8608], ["Be", 0.867, 0.2794, 0.8887], ["O", 0.8362, 0.1978, 0.7788], ["Mg", 0.3767, 0.6816, 0.592], ["O", 0.0227, 0.0992, 0.6646], ["Be", 0.487, 0.9413, 0.557], ["O", 0.6535, 0.6614, 0.8804], ["O", 0.919, 0.4628, 0.9724], ["O", 0.2144, 0.4932, 0.854], ["Be", 0.6054, 0.6166, 0.9237], ["O", 0.1866, 0.9986, 0.5484], ["O", 0.1583, 0.9394, 0.6827], ["O", 0.1132, 0.5949, 0.9812], ["Be", 0.246, 0.5378, 0.5151], ["O", 0.9395, 0.8925, 0.6608], ["Be", 0.5743, 0.2051, 0.6753], ["O", 0.9612, 0.2085, 0.9093], ["Mg", 0.0003, 0.5838, 0.7018], ["Be", 0.34, 0.4766, 0.8747], ["Be", 0.4352, 0.5188, 0.7799], ["Mg", 0.1403, 0.4356, 0.6444], ["Be", 0.6397, 0.3097, 0.6074], ["Mg", 0.1628, 0.7766, 0.6921], ["O", 0.4857, 0.1833, 0.7852], ["O", 0.3758, 0.5788, 0.7451], ["Be", 0.0343, 0.6466, 0.6362], ["Mg", 0.2129, 0.8535, 0.8815], ["O", 0.641, 0.0965, 0.6913], ["Be", 0.1093, 0.7445, 0.8216], ["Be", 0.2248, 0.2699, 0.5987], ["Be", 0.0938, 0.0243, 0.9437], ["O", 0.1928, 0.9601, 0.927], ["O", 0.926, 0.0175, 0.5034], ["O", 0.7714, 0.3014, 0.6041], ["O", 0.9607, 0.6475, 0.5496], ["O", 0.8, 0.8726, 0.9114], ["O", 0.8781, 0.8424, 0.5802], ["Mg", 0.165, 0.5196, 0.9108], ["N", 0.1276, 0.1446, 0.4922], ["O", 0.3724, 0.0634, 0.9504], ["Be", 0.7065, 0.0527, 0.6547], ["Be", 0.7582, 0.9853, 0.9004], ["Mg", 0.5449, 0.5586, 0.8555], ["Be", 0.64, 0.4834, 0.7955], ["O", 0.0151, 0.4105, 0.5168], ["O", 0.5027, 0.7115, 0.9373], ["Be", 0.3124, 0.9189, 0.7249], ["Be", 0.2694, 0.5745, 0.6636], ["Mg", 0.9601, 0.1618, 0.5264], ["Mg", 0.2609, 0.3677, 0.8168], ["Be", 0.9411, 0.171, 0.7479], ["O", 0.2572, 0.0087, 0.7567]]}, "structure_after_r2scan": {"lattice_angstrom": [[12.219, 0.0, 0.0], [0.0, 12.219, 0.0], [0.0, 0.0, 33.467]], "sites_fractional": [["In", 0.0242, 0.0262, 0.4538], ["In", 0.2005, 0.263, 0.4623], ["In", 0.0299, 0.4985, 0.4612], ["In", 0.2185, 0.7258, 0.4566], ["In", 0.5151, 0.0275, 0.4455], ["In", 0.7255, 0.216, 0.4694], ["In", 0.5098, 0.5081, 0.4527], ["In", 0.7361, 0.7276, 0.4563], ["As", 0.1148, 0.377, 0.4051], ["As", 0.3594, 0.1419, 0.4119], ["As", 0.1196, 0.8715, 0.4103], ["As", 0.3718, 0.6289, 0.4124], ["As", 0.6326, 0.3664, 0.4145], ["As", 0.8665, 0.1276, 0.4126], ["As", 0.6264, 0.8702, 0.4104], ["As", 0.879, 0.6122, 0.4163], ["In", 0.9887, 0.2432, 0.3642], ["In", 0.2515, 0.001, 0.3664], ["In", 0.9931, 0.7458, 0.3663], ["In", 0.2522, 0.5007, 0.3649], ["In", 0.4989, 0.2516, 0.3665], ["In", 0.7532, 0.0001, 0.3653], ["In", 0.4982, 0.7504, 0.3647], ["In", 0.7495, 0.4947, 0.3671], ["As", 0.125, 0.125, 0.3195], ["As", 0.375, 0.375, 0.3195], ["As", 0.125, 0.625, 0.3195], ["As", 0.375, 0.875, 0.3195], ["As", 0.625, 0.125, 0.3195], ["As", 0.875, 0.375, 0.3195], ["As", 0.625, 0.625, 0.3195], ["As", 0.875, 0.875, 0.3195], ["In", 0.0, 0.0, 0.2738], ["In", 0.25, 0.25, 0.2738], ["In", 0.0, 0.5, 0.2738], ["In", 0.25, 0.75, 0.2738], ["In", 0.5, 0.0, 0.2738], ["In", 0.75, 0.25, 0.2738], ["In", 0.5, 0.5, 0.2738], ["In", 0.75, 0.75, 0.2738], ["As", 0.125, 0.375, 0.2282], ["As", 0.375, 0.125, 0.2282], ["As", 0.125, 0.875, 0.2282], ["As", 0.375, 0.625, 0.2282], ["As", 0.625, 0.375, 0.2282], ["As", 0.875, 0.125, 0.2282], ["As", 0.625, 0.875, 0.2282], ["As", 0.875, 0.625, 0.2282], ["In", 0.0, 0.25, 0.1825], ["In", 0.25, 0.0, 0.1825], ["In", 0.0, 0.75, 0.1825], ["In", 0.25, 0.5, 0.1825], ["In", 0.5, 0.25, 0.1825], ["In", 0.75, 0.0, 0.1825], ["In", 0.5, 0.75, 0.1825], ["In", 0.75, 0.5, 0.1825], ["As", 0.125, 0.125, 0.1369], ["As", 0.375, 0.375, 0.1369], ["As", 0.125, 0.625, 0.1369], ["As", 0.375, 0.875, 0.1369], ["As", 0.625, 0.125, 0.1369], ["As", 0.875, 0.375, 0.1369], ["As", 0.625, 0.625, 0.1369], ["As", 0.875, 0.875, 0.1369], ["In", 0.0048, 0.9875, 0.09], ["In", 0.2506, 0.2515, 0.0953], ["In", 0.0012, 0.499, 0.0919], ["In", 0.2585, 0.7429, 0.0877], ["In", 0.504, 0.9945, 0.0908], ["In", 0.7481, 0.2537, 0.0908], ["In", 0.4993, 0.5018, 0.088], ["In", 0.7514, 0.7516, 0.0927], ["As", 0.1308, 0.3712, 0.0481], ["As", 0.3817, 0.1373, 0.0517], ["As", 0.1368, 0.8727, 0.0401], ["As", 0.388, 0.6257, 0.0362], ["As", 0.6333, 0.3816, 0.0404], ["As", 0.8576, 0.1089, 0.0476], ["As", 0.6409, 0.8774, 0.0435], ["As", 0.8828, 0.6355, 0.048], ["In", 0.0268, 0.2015, 0.0185], ["In", 0.2486, 0.0389, 0.0034], ["In", 0.0216, 0.7273, 0.997], ["In", 0.2486, 0.4907, 0.9946], ["In", 0.5042, 0.2459, 1.0], ["In", 0.7178, 0.0301, 0.9911], ["In", 0.5578, 0.7423, 0.9906], ["In", 0.7647, 0.5182, 0.9996], ["Be", 0.5366, 0.0562, 0.7898], ["Be", 0.6885, 0.1313, 0.866], ["Mg", 0.5214, 0.9605, 0.6827], ["O", 0.5429, 0.8907, 0.9522], ["Mg", 0.4806, 0.2959, 0.8204], ["Be", 0.9163, 0.6606, 0.8192], ["O", 0.6192, 0.6249, 0.4868], ["O", 0.2174, 0.1858, 0.8126], ["Be", 0.1357, 0.5334, 0.8095], ["N", 0.1368, 0.6054, 0.4917], ["Mg", 0.0251, 0.6761, 0.8939], ["Be", 0.6233, 0.0591, 0.53], ["O", 0.1977, 0.6615, 0.8911], ["O", 0.2061, 0.1589, 0.6826], ["Mg", 0.8478, 0.0753, 0.8249], ["Mg", 0.8506, 0.5528, 0.5837], ["Be", 0.6734, 0.9093, 0.739], ["O", 0.0565, 0.7954, 0.8574], ["O", 0.2113, 0.65, 0.8086], ["O", 0.3846, 0.3757, 0.7767], ["O", 0.3481, 0.0463, 0.5022], ["Be", 0.2534, 0.6102, 0.8508], ["O", 0.0859, 0.7831, 0.5414], ["O", 0.0297, 0.2949, 0.6477], ["N", 0.5294, 0.5837, 0.5709], ["O", 0.5591, 0.7334, 0.6369], ["N", 0.372, 0.8551, 0.8951], ["N", 0.725, 0.4988, 0.765], ["O", 0.1523, 0.4385, 0.7765], ["Mg", 0.4148, 0.3766, 0.6545], ["N", 0.8239, 0.26, 0.5169], ["Be", 0.453, 0.121, 0.5185], ["Mg", 0.4194, 0.24, 0.904], ["Be", 0.4375, 0.5299, 0.5412], ["Be", 0.8433, 0.448, 0.7717], ["N", 0.114, 0.1144, 0.975], ["O", 0.2707, 0.9862, 0.6164], ["Be", 0.8899, 0.1064, 0.6733], ["O", 0.1547, 0.1986, 0.8864], ["Be", 0.007, 0.7589, 0.7582], ["Mg", 0.8816, 0.3427, 0.6791], ["Be", 0.3217, 0.8803, 0.6002], ["O", 0.7968, 0.8753, 0.7389], ["Be", 0.6187, 0.3968, 0.6807], ["O", 0.616, 0.3273, 0.5556], ["Be", 0.8814, 0.3783, 0.5204], ["Be", 0.7731, 0.7912, 0.5488], ["O", 0.1412, 0.1559, 0.6057], ["Be", 0.9089, 0.8677, 0.9282], ["Mg", 0.1184, 0.0601, 0.7218], ["Be", 0.9559, 0.0646, 0.6158], ["Be", 0.3586, 0.3578, 0.5149], ["O", 0.8645, 0.1957, 0.7034], ["O", 0.8414, 0.6429, 0.8562], ["O", 0.7932, 0.4519, 0.5429], ["O", 0.3635, 0.9488, 0.6878], ["O", 0.0305, 0.7403, 0.6089], ["O", 0.6037, 0.3959, 0.8312], ["O", 0.6633, 0.7646, 0.5679], ["Be", 0.1195, 0.3746, 0.5352], ["Be", 0.0339, 0.4789, 0.9702], ["Be", 0.6293, 0.1269, 0.9286], ["Mg", 0.6408, 0.9052, 0.8214], ["Be", 0.8259, 0.1833, 0.6053], ["O", 0.269, 0.4329, 0.6743], ["Be", 0.5526, 0.8479, 0.6148], ["Be", 0.7177, 0.6844, 0.8427], ["O", 0.0234, 0.591, 0.8231], ["Be", 0.1573, 0.0214, 0.5928], ["Be", 0.0368, 0.9518, 0.6587], ["O", 0.9638, 0.9814, 0.9347], ["Be", 0.2073, 0.9058, 0.787], ["O", 0.4848, 0.989, 0.8307], ["N", 0.7583, 0.0763, 0.9308], ["Be", 0.3611, 0.9182, 0.5014], ["O", 0.7399, 0.6777, 0.6853], ["Be", 0.8914, 0.0857, 0.9268], ["Be", 0.4769, 0.8225, 0.9218], ["N", 0.2332, 0.3883, 0.5087], ["O", 0.6859, 0.6296, 0.959], ["O", 0.7882, 0.8201, 0.5043], ["O", 0.9609, 0.0278, 0.7392], ["Be", 0.2604, 0.9696, 0.662], ["Be", 0.7778, 0.4839, 0.7213], ["N", 0.5109, 0.0591, 0.5593], ["Mg", 0.7779, 0.7006, 0.9132], ["Be", 0.0426, 0.1488, 0.8734], ["O", 0.9958, 0.5173, 0.9034], ["Be", 0.2179, 0.0626, 0.5122], ["O", 0.4443, 0.8518, 0.5878], ["O", 0.9505, 0.75, 0.9401], ["Mg", 0.7201, 0.1715, 0.7287], ["Be", 0.1707, 0.8739, 0.529], ["N", 0.6145, 0.959, 0.6265], ["O", 0.4283, 0.2176, 0.6838], ["N", 0.4727, 0.4339, 0.5083], ["Mg", 0.2624, 0.4428, 0.7331], ["Mg", 0.4322, 0.1887, 0.5879], ["O", 0.2586, 0.8475, 0.4974], ["Be", 0.4712, 0.5449, 0.714], ["Be", 0.4693, 0.6713, 0.6627], ["O", 0.6287, 0.9957, 0.7706], ["N", 0.0177, 0.0851, 0.8339], ["N", 0.1088, 0.8151, 0.7824], ["O", 0.3735, 0.3452, 0.8606], ["Be", 0.8796, 0.9537, 0.7581], ["N", 0.5688, 0.1081, 0.9718], ["Be", 0.4797, 0.0865, 0.8636], ["O", 0.8629, 0.9271, 0.8031], ["Mg", 0.6747, 0.3364, 0.8773], ["O", 0.0372, 0.9627, 0.6064], ["O", 0.5678, 0.1844, 0.6222], ["O", 0.3221, 0.5083, 0.9361], ["Mg", 0.3516, 0.6601, 0.9115], ["Be", 0.3796, 0.916, 0.8514], ["Mg", 0.7593, 0.9466, 0.5957], ["Mg", 0.6341, 0.652, 0.7609], ["Mg", 0.1053, 0.2435, 0.9365], ["O", 0.4757, 0.8711, 0.5116], ["O", 0.8301, 0.3857, 0.8972], ["O", 0.2519, 0.7782, 0.5946], ["O", 0.8944, 0.3799, 0.8075], ["O", 0.5005, 0.4325, 0.7018], ["O", 0.7366, 0.4573, 0.6786], ["N", 0.1275, 0.5884, 0.6596], ["O", 0.7026, 0.5749, 0.6127], ["O", 0.9449, 0.1722, 0.5854], ["Be", 0.7494, 0.3201, 0.5545], ["Be", 0.0551, 0.6646, 0.523], ["O", 0.3661, 0.6147, 0.6457], ["Be", 0.5934, 0.505, 0.606], ["Mg", 0.48, 0.2868, 0.7334], ["N", 0.5828, 0.126, 0.4896], ["Be", 0.088, 0.1539, 0.8019], ["O", 0.712, 0.007, 0.8581], ["O", 0.4135, 0.2471, 0.5325], ["Be", 0.2423, 0.1613, 0.8584], ["Mg", 0.6391, 0.4986, 0.5299], ["Be", 0.8262, 0.2678, 0.8113], ["O", 0.5684, 0.3983, 0.6297], ["O", 0.5277, 0.5506, 0.793], ["O", 0.9107, 0.5725, 0.6403], ["Be", 0.135, 0.7686, 0.5858], ["Mg", 0.9107, 0.4851, 0.8533], ["Be", 0.9647, 0.7508, 0.5653], ["O", 0.3586, 0.1203, 0.8687], ["N", 0.9111, 0.4456, 0.7282], ["Be", 0.1034, 0.1753, 0.6553], ["Be", 0.0403, 0.2487, 0.6016], ["O", 0.127, 0.3439, 0.5815], ["N", 0.7808, 0.2184, 0.8531], ["O", 0.3222, 0.5792, 0.5408], ["O", 0.6255, 0.2786, 0.7016], ["N", 0.8166, 0.073, 0.6331], ["N", 0.5699, 0.1703, 0.8856], ["Be", 0.49, 0.0024, 0.9632], ["Be", 0.3077, 0.9411, 0.9264], ["O", 0.0485, 0.2041, 0.7609], ["O", 0.3221, 0.2623, 0.62], ["Be", 0.3142, 0.1978, 0.6655], ["Be", 0.2154, 0.7343, 0.771], ["Be", 0.8053, 0.8105, 0.7863], ["Be", 0.8141, 0.9469, 0.5121], ["O", 0.6097, 0.852, 0.7074], ["Be", 0.9589, 0.8553, 0.6154], ["O", 0.5413, 0.4838, 0.9144], ["Mg", 0.8561, 0.7845, 0.6958], ["Mg", 0.0158, 0.3597, 0.7635], ["N", 0.6906, 0.7579, 0.8048], ["N", 0.5122, 0.6655, 0.7086], ["Be", 0.5709, 0.0631, 0.6022], ["N", 0.2872, 0.7689, 0.7335], ["Be", 0.9062, 0.4493, 0.9251], ["O", 0.1191, 0.393, 0.9538], ["Be", 0.4365, 0.4427, 0.936], ["O", 0.4238, 0.3249, 0.9532], ["Be", 0.7626, 0.5763, 0.6565], ["O", 0.2707, 0.9227, 0.8274], ["Mg", 0.0129, 0.9198, 0.8231], ["Be", 0.5201, 0.3206, 0.5277], ["Be", 0.389, 0.6884, 0.7297], ["Mg", 0.3272, 0.0745, 0.7966], ["O", 0.9047, 0.7282, 0.7828], ["Be", 0.6202, 0.7366, 0.6874], ["O", 0.0038, 0.7202, 0.715], ["Mg", 0.5521, 0.7307, 0.527], ["O", 0.7297, 0.0009, 0.5409], ["Be", 0.6208, 0.6719, 0.5979], ["O", 0.3779, 0.5771, 0.8601], ["Be", 0.8598, 0.2606, 0.8877], ["O", 0.8239, 0.1806, 0.7769], ["Mg", 0.3674, 0.6667, 0.5893], ["O", 0.0123, 0.0842, 0.663], ["Be", 0.4812, 0.9314, 0.5534], ["O", 0.6451, 0.6446, 0.8794], ["O", 0.9069, 0.4558, 0.9707], ["O", 0.2058, 0.4741, 0.8514], ["Be", 0.5906, 0.6045, 0.9219], ["O", 0.178, 0.9882, 0.5468], ["O", 0.1491, 0.9223, 0.6804], ["O", 0.1025, 0.584, 0.98], ["Be", 0.2363, 0.5269, 0.5124], ["O", 0.9313, 0.8758, 0.6589], ["Be", 0.5634, 0.1897, 0.6733], ["O", 0.9532, 0.1911, 0.9087], ["Mg", 0.9878, 0.5676, 0.6994], ["Be", 0.3306, 0.4602, 0.8648], ["Be", 0.4239, 0.5002, 0.7766], ["Mg", 0.1273, 0.4218, 0.6422], ["Be", 0.6303, 0.2967, 0.6055], ["Mg", 0.1499, 0.7582, 0.692], ["O", 0.4755, 0.165, 0.7832], ["O", 0.3643, 0.5613, 0.7424], ["Be", 0.0239, 0.6331, 0.6341], ["Mg", 0.2011, 0.8378, 0.8794], ["O", 0.6296, 0.082, 0.6899], ["Be", 0.0977, 0.7262, 0.8201], ["Be", 0.2139, 0.255, 0.597], ["Be", 0.0867, 0.0058, 0.9445], ["O", 0.1806, 0.9373, 0.9264], ["O", 0.917, 0.0066, 0.501], ["O", 0.7617, 0.288, 0.602], ["O", 0.947, 0.6378, 0.5456], ["O", 0.7933, 0.8577, 0.9108], ["O", 0.8681, 0.8309, 0.578], ["Mg", 0.1601, 0.4998, 0.9102], ["N", 0.1198, 0.1348, 0.4908], ["O", 0.3646, 0.0082, 0.9591], ["Be", 0.6949, 0.0396, 0.6531], ["Be", 0.7472, 0.9689, 0.9001], ["Mg", 0.5345, 0.5418, 0.8545], ["Be", 0.6294, 0.4687, 0.7939], ["O", 0.0058, 0.4012, 0.5145], ["O", 0.493, 0.6959, 0.9343], ["Be", 0.3008, 0.9003, 0.7241], ["Be", 0.2585, 0.5603, 0.661], ["Mg", 0.9504, 0.1492, 0.5254], ["Mg", 0.2484, 0.3447, 0.8129], ["Be", 0.929, 0.1536, 0.7466], ["O", 0.2459, 0.9901, 0.7548]]}, "definitions": "The barrier for holes is the channel's valence edge less the insulator's, and that for electrons is the insulator's conduction edge less the channel's. By our own rule, the glass's valence edge passes over one filled level for every 20 anions, which in oxides usually puts it 0.2 to 0.7 eV under the highest, and with nitrogen can put it further. Its conduction edge passes over up to as many empty levels that are spread over fewer than ten atoms.", "run_times": ["r²SCAN and HSE06 on the channel's crystal in our DFT code (8 atoms): 52 s on 16 vCPUs (AMD EPYC).", "melt, quench and vibrations of the glass with PET-MAD, 6 runs (147 atoms): 3,899 to 4,101 s each on 4 vCPUs (AMD EPYC).", "r²SCAN relaxation of the glass in our DFT code, 6 runs (147 atoms): 151 to 404 s each on 16 vCPUs (AMD EPYC, Intel Xeon).", "levels of the glass in our DFT code, once with HSE06 and twice with dielectric-dependent PBE0, 6 runs (147 atoms): 211 to 841 s each on 16 vCPUs (AMD EPYC, Intel Xeon).", "melt and quench of the insulator on the channel with PET-MAD, 10 runs (328 atoms): 1,598 to 2,712 s each on 16 vCPUs (AMD EPYC).", "r²SCAN relaxation of the stack in our DFT code, 10 runs (328 atoms): 395 to 664 s each on 16 vCPUs (AMD EPYC, Intel Xeon)."]}